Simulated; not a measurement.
{"formula": "SrGeN2", "space_group": "C2/c", "property": "orbital make-up of the electronic states", "method": {"name": "r²SCAN, with Löwdin's projections of the states", "program": "our DFT code", "known_error": "In our tests on 61 crystals, our DFT code and VASP agreed within 0.05 eV on a centre and 1 point on a share nine times in ten, but another choice of orbitals often changes a share by 10 to 60% of itself, and typically moves a centre by 0.1 eV, or by 0.3 for an early metal's d and 0.7 for a metal's p."}, "notes": ["Our DFT code projects the states on free atoms' orbitals, made orthogonal by Löwdin's method, and our own script averages over energy, so counts and shares are approximate.", "A shell's centre is the mean energy of the middle 80% of its filled states, over all its element's atoms, and its marks are the means around their 10% and 90% points. Its count includes its share of the bonds, so a formally empty shell has one too.", "What a shell has below the lowest energy that is counted, as in the 2s bands of N, O and F, is left out, so its count can be short.", "Energies are from the valence-band top, and states are counted down to −12 eV, or −17 for Ge 4s. A shell may have gaps between its marks, so its centre is a mean and needn't be a level. Weight in a distant band can pull a mark far out, and the centre too.", "The shares of the highest filled and the lowest empty state are means over any states that are degenerate with them. Those within 0.3 eV can differ, since a flatter band nearby can outweigh that state.", "The rest of the states lies in shells that aren't named, such as most elements' outer s, or in no orbital, as between the atoms. Most metals' empty p shells aren't projected on, so their neighbours' counts and shares take in part of that weight.", "The empty d shell of Sr is projected on for the shares, and not for the counts.", "The d shell of Sr is wide enough to take in part of the neighbours' states, so its weight in the filled states can be too high.", "The remaining notes are on the crystal's structure and ground state.", "The gap in r²SCAN is typically 20 to 30% too narrow, by our tests."], "caution": "The crystal's structure or ground state is in some doubt; see the notes after the results.", "values": {"filled_shells": {"Ge 4s": {"electrons_per_atom": 0.9, "centre_eV": -9.6, "lower_mark_eV": -15.6, "upper_mark_eV": -5.0}, "Ge 4p": {"electrons_per_atom": 1.2, "centre_eV": -3.58, "lower_mark_eV": -5.9, "upper_mark_eV": -1.9}, "N 2p": {"electrons_per_atom": 4.5, "centre_eV": -1.96, "lower_mark_eV": -5.3, "upper_mark_eV": -0.3}}, "shares_within_0.3_eV_of_the_valence_band_top_percent": {"N 2p": 92, "Sr 4d": 5, "Ge 4p": 1, "the rest": 3}, "shares_within_0.3_eV_of_the_conduction_band_bottom_percent": {"Sr 4d": 65, "Ge 4p": 16, "N 2p": 7, "Ge 4s": 1, "the rest": 12}, "shares_of_the_highest_filled_state_percent": {"N 2p": 94, "Sr 4d": 3, "the rest": 3}, "shares_of_the_lowest_empty_state_percent": {"Sr 4d": 65, "Ge 4p": 17, "N 2p": 6, "Ge 4s": 1, "the rest": 12}}, "structure": {"cell": {"a": 8.771, "b": 8.771, "c": 11.951, "beta": 100.59}, "sites": [["Sr", "8f", 0.0338, 0.1877, 0.3852], ["Sr", "8f", 0.2149, 0.4383, 0.1084], ["Ge", "8f", 0.1009, 0.1883, 0.6584], ["Ge", "8f", 0.1466, 0.4359, 0.8416], ["N", "4e", 0, 0.4404, 0.25], ["N", "4e", 0, 0.9353, 0.25], ["N", "8f", 0.0458, 0.3121, 0.9361], ["N", "8f", 0.2046, 0.0627, 0.5689], ["N", "8f", 0.2476, 0.3119, 0.7504]], "relaxed_in": "r²SCAN", "starting_structure": "a calculated one from the Alexandria database"}, "ground_state": {"method": "r²SCAN", "program": "our DFT code", "energy_above_hull_meV_per_atom": 0, "magnetic_order": "none"}, "notes_on_the_results": {"notes": ["The remaining notes are on the crystal's structure and ground state.", "Learned potentials relaxed some other structures of this formula and put them higher, and DFT didn't calculate them, so one may still be lower."]}, "run_times": {"this_property": ["Our DFT code, r²SCAN single point with density of states, 2 runs (32 atoms, 48 k-points, 405-point k-mesh for the density of states): 73 to 78 s each on 16 vCPUs (AMD EPYC).", "Of these, the runs added for the analysis of the shells (methods run: r²SCAN) used 21 vCPU-minutes.", "Of these, the runs added for the analysis of the band edges (methods run: r²SCAN) used 19 vCPU-minutes.", "A calculation may also rest on runs that weren't added for it."]}}